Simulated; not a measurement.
{"material": "amorphous As₅Se₅₁S₄₄", "nominal_atomic_percent": {"As": 5.0, "S": 44.0, "Se": 51.0}, "how_its_cells_were_made": "A learned potential (a NEP) cooled 6 melts of about 100 atoms (starting temperature 1200 K) at 0.7 K/ps, under 0.3 GPa, and another, PET-MAD, annealed them. VASP, in r²SCAN+rVV10 without spin, then relaxed each glass's atoms and volume at 0 K. The melts were cooled under a load, which was chosen to bring six trial glasses near their measured densities. So fast a quench leaves more disorder than a real glass has, and the composition may really crystallise or unmix.", "cell": "Number 1 of 6. One cell's values scatter about the glass's.", "atoms_in_the_cell": {"As": 4, "S": 43, "Se": 50}, "structure": {"method": "A learned potential's quench, last relaxed in r²SCAN+rVV10 by our DFT code.", "cubic_cell_side_angstrom": 14.108, "positions_angstrom": {"As": [[10.49, 0.61, 3.31], [4.9, 9.62, 3.3], [12.76, 12.91, 0.31], [3.52, 9.14, 6.65]], "S": [[10.88, 11.46, 4.03], [10.38, 4.05, 6.53], [1.54, 2.05, 5.51], [6.81, 4.18, 1.44], [0.18, 0.8, 6.32], [13.42, 4.56, 11.66], [3.44, 1.07, 5.64], [1.79, 1.89, 1.99], [8.3, 8.67, 11.29], [11.8, 7.43, 9.05], [10.47, 10.18, 13.58], [9.31, 1.29, 5.09], [2.18, 13.93, 11.34], [4.09, 11.68, 13.93], [4.05, 8.74, 1.36], [11.68, 13.23, 4.64], [5.38, 5.0, 4.64], [10.6, 6.03, 9.98], [7.75, 7.53, 9.61], [8.49, 4.12, 0.32], [9.24, 5.73, 6.8], [6.52, 8.07, 4.02], [2.98, 7.97, 10.95], [10.51, 1.54, 13.19], [3.06, 13.23, 5.31], [12.28, 4.21, 7.27], [7.17, 13.26, 4.18], [10.05, 0.56, 11.47], [4.95, 9.82, 13.97], [12.71, 10.42, 4.75], [7.82, 9.25, 1.19], [12.52, 8.69, 3.82], [8.6, 12.73, 2.8], [5.71, 6.89, 5.46], [8.58, 7.28, 12.79], [6.06, 8.32, 8.88], [8.72, 1.24, 8.28], [7.22, 7.5, 0.17], [1.14, 6.66, 8.29], [2.26, 8.47, 12.81], [7.15, 13.21, 13.51], [9.3, 12.39, 6.98], [3.44, 4.58, 4.13]], "Se": [[13.61, 4.89, 5.63], [9.21, 10.63, 5.76], [1.03, 13.98, 2.61], [0.28, 5.85, 0.26], [12.58, 2.15, 3.65], [11.06, 12.32, 8.37], [11.51, 5.68, 2.27], [6.67, 1.96, 8.08], [4.96, 5.14, 12.7], [11.45, 5.49, 11.94], [10.0, 9.08, 1.33], [5.52, 13.01, 0.88], [8.74, 1.87, 0.36], [0.69, 2.67, 9.33], [9.9, 7.14, 5.22], [13.27, 2.41, 11.17], [1.38, 12.03, 12.18], [0.17, 7.76, 12.93], [5.07, 11.04, 6.65], [6.96, 10.11, 7.75], [13.16, 12.28, 12.14], [3.26, 6.18, 7.9], [1.19, 6.66, 2.28], [3.02, 12.84, 3.11], [9.82, 2.2, 9.91], [6.53, 12.98, 10.14], [6.39, 0.46, 11.96], [3.69, 3.18, 10.13], [14.05, 11.19, 1.56], [1.15, 2.14, 14.03], [3.51, 3.84, 7.9], [11.99, 3.42, 1.79], [12.02, 9.24, 10.27], [2.93, 8.76, 4.32], [3.38, 9.94, 9.97], [5.81, 4.05, 10.82], [10.45, 12.3, 0.06], [1.42, 10.87, 9.16], [3.01, 1.07, 12.93], [5.15, 3.41, 0.18], [8.03, 2.64, 4.02], [1.48, 10.33, 6.79], [3.08, 5.18, 2.03], [9.36, 6.1, 3.18], [0.15, 7.05, 6.35], [5.31, 14.08, 8.57], [0.84, 0.52, 8.45], [13.24, 9.03, 1.56], [10.27, 10.78, 9.98], [6.23, 0.95, 3.46]]}}, "density": {"method": "The volume that VASP's r²SCAN+rVV10 gave after the learned potential's quench.", "known_error": "It was about 4% under the measured density in 32 chalcogenide glasses and films.", "g_per_cm3": 3.33}, "thermal_conductivity": {"method": "Calculated by the harmonic theory of Allen and Feldman, in r²SCAN+rVV10 without spin, by our plane-wave PAW DFT code. That relaxed the cell's atoms again at its volume, to 0.003 eV/Å, and found its force constants by perturbation theory, at 300 eV and Γ. They were interpolated to 4×4×4 wavevectors, with the long-ranged forces of the Born charges. A mode's diffusivity sums its couplings to the others by the heat flux, and we gave that sum's delta function a Gaussian's standard deviation of 0.45 meV, which is four spacings of the lower half of the modes. The modes have Bose–Einstein statistics, and the structure is frozen at every temperature. Anharmonicity, the long free paths of sound waves, any electrons' heat and a film's interfaces are left out.", "known_error": "It usually reads low, and it failed its check on changes. For about 35 chalcogenide glasses and films at room temperature, it gave a median of about 0.75 of the measured value, and 0.6 to 1.15 for eight in ten. Most bulk selenides read about 0.7, as did Ge₂Sb₂Te₅, the best-measured film, while one laboratory's films and two Te-rich glasses mostly read high. It followed the changes among bulk Ge–Ga–Se glasses, but among like tellurides it did worse than assuming none. Other temperatures are unchecked, and many such glasses soften or crystallise below 600 K.", "cautions": ["Some of these results are doubtful; see the notes after them."], "at_300_k_w_per_m_k": 0.139, "along_x_y_and_z_at_300_k_w_per_m_k": [0.137, 0.124, 0.157], "by_temperature_w_per_m_k": {"100 K": 0.131, "150 K": 0.136, "200 K": 0.138, "250 K": 0.139, "300 K": 0.139, "400 K": 0.14, "500 K": 0.14, "600 K": 0.14}, "notes_on_the_results": {"cautions": ["In this cell, some interpolated modes away from Γ are imaginary, and are left out."]}}, "dielectric_response": {"method": "Perturbation theory in r²SCAN+rVV10 by our DFT code, on one shifted k-point, with the ions' part from the harmonic modes at Γ. One soft mode can dominate that part in a cell.", "known_error": "These weren't checked against measurements, and defect levels in a quenched cell's gap can inflate them. In 99 chalcogenide cells the electronic constant was a median 6% above that of a method in VASP, and the static one 9%.", "electronic_dielectric_constant": 6.43, "static_dielectric_constant": 11.4, "mean_born_charges_e": {"As": 1.77, "S": -0.15, "Se": -0.01}}, "run_times": ["r²SCAN+rVV10 relaxation, perturbation theory with a field and Allen–Feldman sums in our DFT code (97 atoms): 804 s on 16 vCPUs (AMD EPYC)."]}